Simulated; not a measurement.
{"formula": "In2VO5", "space_group": "Pna2_1", "property": "magnetic ground state among collinear orders", "method": {"name": "r²SCAN+U (U = 1 eV on V)", "program": "dft", "known_error": "On oxides and halides with a U in our tests, it told rightly whether a magnet has a net moment or is an antiferromagnet in 158 of 184, missed measured ordered moments by 0.3 μB on average, and gave an order to 10 of 11 that really have none."}, "notes": ["The moments are spins alone, and a site's is that within a sphere whose radius is about 0.4 of its atom's shortest bond.", "A label such as O2 counts that element's sites, in the structure's order.", "A U can give moments to a compound with one d electron that really has none, as it does the metal SrVO₃, and VO₂, whose ions really pair.", "With a U, an order of the d orbitals can distort a crystal far more than it really does."], "caution": "Some of these results are doubtful; see the notes after them.", "values": {"magnetic_order": "ferromagnetic", "kind_of_order_is_decided_in_this_method": false, "net_moment_μB_per_formula_unit": 1.0, "magnetisation_T": 0.12, "site_moments_μB": {"V": 0.75, "O2": -0.06}, "list_of_orders": [{"order": "parallel spins", "energy_meV_per_magnetic_atom": 0}, {"order": "spins opposed in none of the V–V pairs at 3.27 Å, none at 3.46 Å and half at 6.31 Å", "energy_meV_per_magnetic_atom": 0.6}, {"order": "spins opposed in none of the V–V pairs at 3.27 Å, none at 3.46 Å and all at 6.31 Å", "energy_meV_per_magnetic_atom": 0.8}, {"order": "spins opposed in half of the V–V pairs at 3.27 Å, none at 3.46 Å and half at 6.31 Å", "energy_meV_per_magnetic_atom": 3.5}, {"order": "spins opposed in half of the V–V pairs at 3.27 Å, all at 3.46 Å and none at 6.31 Å", "energy_meV_per_magnetic_atom": 17.1}]}, "structure": {"cell": {"a": 7.264, "b": 14.917, "c": 3.458}, "sites": [["In", "4a", 0.1, 0.0836, 0], ["In", "4a", 0.1711, 0.7398, 0.0025], ["V", "4a", 0.1078, 0.423, 0.9766], ["O", "4a", 0.0621, 0.1758, 0.5017], ["O", "4a", 0.0686, 0.4531, 0.4974], ["O", "4a", 0.1269, 0.6499, 0.4985], ["O", "4a", 0.1554, 0.9944, 0.4991], ["O", "4a", 0.2395, 0.3224, 0.0089]], "relaxed_in": "r²SCAN+U (U = 1 eV on V)", "starting_structure": "a measured one from the Crystallography Open Database"}, "ground_state": {"method": "r²SCAN+U", "program": "dft", "energy_above_hull_meV_per_atom": 0}, "notes_on_the_results": {"notes": ["By their coarse meshes of k-points, the list's energies can be several meV off.", "The crystal's relaxation began in space group Pnma with 32 atoms in the primitive cell, and didn't keep that symmetry.", "The magnetic order is undecided, since the lowest states are too close to rank with confidence. One of them has opposed spins and no net moment, and the values are for another. The pairs that O bridges at over 140° are V–O–V at 3.46 Å (146°).", "This is the lowest state found from 11 collinear starts. The list's distances and energies, per V, are from rougher runs with fewer k-points, on the structure relaxed from parallel spins. The gap depends on the order: in r²SCAN+U and on the same k-points, another state, with opposed spins and no net moment, has a gap that is 0.10 eV wider. The list leaves out further states, from +6.3 up.", "The electrons with a U may settle in several states, and this is the lowest that a search found in this cell. The orbitals with a U have less symmetry than the starting structure, and the atoms were free to follow."]}}